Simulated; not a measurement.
{"formula": "MgPtAu4", "space_group": "C2/c", "property": "electric field gradients and quadrupole couplings", "method": {"name": "r²SCAN", "program": "dft", "known_error": "These runs use's own PAW data, which differ from the ground state's."}, "notes": ["The gradients are for atoms at rest. Vzz is the tensor's principal value of largest size. A coupling is the size of eQVzz/h, for the isotope's tabulated quadrupole moment Q (Stone, IAEA, INDC(NDS)-0833, 2021). A site's number counts its element's sites in the structure's order.", "Spin–orbit coupling is left out, which can move the gradients at and beside Pt and Au. In our tests it moved some heavy elements' by next to nothing, and Bi's in Bi₂Se₃ by over half.", "We haven't compared a gradient at Pt with measurement, so the known error doesn't cover it."], "caution": "Some of these results are doubtful; see the notes after them.", "structure": {"cell": {"a": 8.642, "b": 5.019, "c": 9.796, "beta": 106.96}, "sites": [["Mg", "4c", 0.25, 0.25, 0], ["Pt", "4e", 0, 0.5829, 0.25], ["Au", "8f", 0.0824, 0.2535, 0.5004], ["Au", "8f", 0.1665, 0.0782, 0.25]], "relaxed_in": "r²SCAN", "starting_structure": "a calculated one from the Alexandria database"}, "values": {"sites": {"Mg": {"Vzz_1e21_V_per_m2": -0.68, "asymmetry": 0.03, "isotope": "25Mg", "quadrupole_coupling_size_MHz": 3.25, "highest_NQR_line_MHz": 0.975}, "Pt": {"Vzz_1e21_V_per_m2": 8.12, "asymmetry": 0.34}, "Au1": {"Vzz_1e21_V_per_m2": -12.0, "asymmetry": 0.34, "Vzz_axis": "at 90° to its shortest bond (to Au)", "isotope": "197Au", "quadrupole_coupling_size_MHz": 159, "highest_NQR_line_MHz": 80.9}, "Au2": {"Vzz_1e21_V_per_m2": 14.1, "asymmetry": 0.18, "Vzz_axis": "at 17° to its shortest bond (to Mg)", "isotope": "197Au", "quadrupole_coupling_size_MHz": 186, "highest_NQR_line_MHz": 93.5}}}, "ground_state": {"method": "r²SCAN", "program": "dft", "energy_above_hull_meV_per_atom": 77, "magnetic_order": "none"}, "notes_on_the_results": {"notes": ["By Löwdin's projections in the DFT code, Au1's d orbitals hold 9.78 electrons, and dxy + dx²−y² − (dxz + dyz)/2 − dz² is +0.02, with z along the axis of Vzz; Au2's d orbitals hold 9.76 electrons, and dxy + dx²−y² − (dxz + dyz)/2 − dz² is −0.01, with z along the axis of Vzz. These counts move charge from anions to cations, so they compare only between sites with like neighbours, and to about 0.03 electron. A positive imbalance makes Vzz more positive, but uneven p orbitals, which aren't counted, often outweigh it.", "The gradient at Pt is what is left of large parts that cancel.", "The gradient at Au1 and Au2 is less sure than the known error says. Those of linear gold(I) were 11 to 38% too small, and those of square-planar gold(III) up to 1.9 mm/s off, most of all where the measured one is near zero.", "At Mg and Pt, a coarser mesh of k-points may change the gradient by up to a quarter, or by 0.04 × 10²¹ V/m² where it is small."]}, "run_times": {"this_property": ["r²SCAN single point with electric field gradients (12 atoms, 1,014 k-points): 63 s on 16 vCPUs (Intel Xeon).", "r²SCAN single point with electric field gradients on a coarser k-mesh as a check (12 atoms, 500 k-points): 44 s on 4 vCPUs (Intel Xeon).", "r²SCAN single point (12 atoms, 500 k-points): 18 s on 16 vCPUs (AMD EPYC).", "Together these used 25 vCPU-minutes."]}}